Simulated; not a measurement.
{"formula": "AgSn3Te4", "space_group": "I4/mmm", "property": "orbital make-up of the electronic states", "method": {"name": "r²SCAN+rVV10, with Löwdin's projections of the states", "program": "our DFT code", "known_error": "In our tests on 61 crystals, our DFT code and VASP agreed within 0.05 eV on a centre and 1 point on a share nine times in ten, but another choice of orbitals often changes a share by 10 to 60% of itself, and typically moves a centre by 0.1 eV, or by 0.3 for an early metal's d and 0.7 for a metal's p."}, "notes": ["Our DFT code projects the states on free atoms' orbitals, made orthogonal by Löwdin's method, and our own script averages over energy, so counts and shares are approximate.", "A shell's centre is the mean energy of the middle 80% of its filled states, over all its element's atoms, and its marks are the means around their 10% and 90% points. Its count includes its share of the bonds, so a formally empty shell has one too.", "Energies are from the Fermi level, and states are counted down to −12 eV, or −17 for Sn 5s, Sn 5p, Te 5s and Te 5p. A shell may have gaps between its marks, so its centre is a mean and needn't be a level. Weight in a distant band can pull a mark far out, and the centre too.", "Densities of states are of both spins, and are converged to about 5%, except beside narrow peaks and in dips. Those at the Fermi level are averaged over about 0.1 eV, so beside a steep edge they take in its tail.", "The rest of the states lies in shells that aren't named, such as most elements' outer s, or in no orbital, as between the atoms. Most metals' empty p shells aren't projected on, so their neighbours' counts and shares take in part of that weight.", "These states are calculated without spin–orbit coupling, which would split Sn 5p and Te 5p."], "structure": {"cell": {"a": 6.176, "c": 12.343}, "sites": [["Ag", "2a", 0, 0, 0], ["Sn", "2b", 0, 0, 0.5], ["Sn", "4d", 0, 0.5, 0.25], ["Te", "4c", 0, 0.5, 0], ["Te", "4e", 0, 0, 0.2457]], "relaxed_in": "r²SCAN+rVV10", "starting_structure": "a calculated one from the Alexandria database"}, "values": {"filled_shells": {"Ag 4d": {"electrons_per_atom": 9.9, "centre_eV": -3.97, "lower_mark_eV": -4.6, "upper_mark_eV": -2.9}, "Sn 5s": {"electrons_per_atom": 1.8, "centre_eV": -6.38, "lower_mark_eV": -10.0, "upper_mark_eV": -1.0}, "Sn 5p": {"electrons_per_atom": 2.1, "centre_eV": null, "lower_mark_eV": null, "upper_mark_eV": -1.1}, "Te 5s": {"electrons_per_atom": 1.8, "centre_eV": -11.35, "lower_mark_eV": -12.3, "upper_mark_eV": -7.1}, "Te 5p": {"electrons_per_atom": 4.4, "centre_eV": -2.87, "lower_mark_eV": -6.1, "upper_mark_eV": -0.7}}, "states_at_the_fermi_level_per_eV_per_atom": 0.4, "mean_states_per_eV_per_atom_in_ranges_from_the_fermi_level": {"−1.5 to 0 eV": 0.51, "−0.3 to 0 eV": 0.43, "0 to 0.3 eV": 0.35, "0 to 1.5 eV": 0.24}, "shares_at_the_fermi_level_percent": {"Te 5p": 58, "Sn 5s": 17, "Sn 5p": 14, "Ag 4d": 6, "Te 5s": 2, "the rest": 3}, "states_at_the_fermi_level_per_eV_per_atom_of_its_element": {"Ag 4d": 0.18, "Sn 5s": 0.18, "Sn 5p": 0.15, "Te 5s": 0.016, "Te 5p": 0.47}}, "ground_state": {"method": "r²SCAN+rVV10", "program": "our DFT code", "energy_above_hull_meV_per_atom": 27, "magnetic_order": "none"}, "notes_on_the_results": {"notes": ["Part of Sn 5p lies far down, among the s bands, which pull its lower mark down to −11.3 eV, and can pull its centre too, which comes out at −4.07 eV, so neither is given as a value.", "Within 1.5 eV of the Fermi level the density of states, per eV and atom and averaged over about 0.1 eV, is highest (0.64) at the lower end of that range. Within 1.5 eV of the Fermi level it is lowest (0.004) at +0.70 eV.", "The remaining notes are on the crystal's structure and ground state.", "Another structure of this formula, one from Alexandria in space group P2/c, lies 9 meV per atom below the crystal."]}, "run_times": {"this_property": ["Our DFT code, r²SCAN+rVV10 single point with density of states (8 atoms, 7×7×7 k-mesh, 12×12×12 k-mesh for the density of states): 17 s on 16 vCPUs (AMD EPYC)."]}}